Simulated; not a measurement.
{"material": "amorphous Zn₀.₈B₀.₂O₁.₁ on Si", "family": "amorphous insulators on silicon, germanium and other cubic channels", "design": {"channel": "Si", "host": "Zn", "guest": "B", "share": 0.2, "nitrogen": 0}, "what": "one periodic stack of amorphous Zn₀.₈B₀.₂O₁.₁ and Si(001), with two interfaces", "formula": "Zn56B14O93Si88", "method": "A stack is periodic, with two abrupt interfaces on Si(001), and has no native oxide, interlayer, hydrogen or fixed charge. The insulator has just enough extra anions to take the electrons of the faces' cut bonds. The insulator was melted and quenched between the faces by the learned potential PET-MAD, with every mass set to 25 u, under restraints that keep the channel whole, its back bonds free of anions, the anions apart and the film unpolarised. Then r²SCAN relaxed it for up to about eight steps at one k-point, with the channel's inner planes held, and lined up the two sides by the potentials at their atoms. The insulator's edges are medians over 6 cells of the glass alone, which PET-MAD quenched and r²SCAN relaxed. They are from PBE0 with 1/ε∞ of exact exchange, in one snapshot of PET-MAD's zero-point and 300 K vibrations. The channel's edges are HSE06's at r²SCAN's lattice, with the valence edge raised as spin–orbit coupling raises r²SCAN's. The code is our DFT code, but for the channel's lattice and spin–orbit shift and the glass's ε∞, which are VASP's.", "check_against_measurements": {"summary": "This method failed its check, against internal photoemission from one group on 12 channels and photoemission from seven groups on silicon. Between channels, a change in the insulator's conduction edge over the channel's valence edge was 0.68 eV off (root mean square), where 0.5 was allowed and predicting no change gives 0.70. A change of insulator was 0.69 eV off for electrons, against 0.64, and 0.87 for holes, against 0.92. Without silica, both were about twice as far off as predicting no change. Against internal photoemission, the conduction edges of insulators other than silica lay 0.5 eV too low on silicon, on average, and 0.5 eV too high on germanium. Barriers for holes were 0.7 eV too high on average, and Al₂O₃'s and HfO₂'s on silicon 0.9 to 2.3 eV too high. Nine of the alloy channels weren't compared, SiGe among them. The channel's gap, which the barrier for electrons subtracts, is unchecked, as are the density, the permittivity and the bonds.", "properties": {}}, "caveats": ["The potential feels no long-range field, and it sets where the ions near the interface end up, and so the interface's dipole. Melting eight pairs again in r²SCAN moved their mean barriers by up to 0.7 eV, and the standard errors leave that out.", "A stack has a gap if r²SCAN gives it over 0.3 eV at its one k-point. The others are averaged in, and the mean is unsound if they are the majority.", "By our own rule, a cell is partly crystallised if its cations' strongest Bragg peak is over half a perfect crystal's. Glassy ones have 0.15 to 0.4 of it, and some lie between.", "The hybrid's gaps of these glasses can miss those of real films by about 2 eV either way. Silica's is 9.9 eV against a measured 8.9 (Afanas'ev and Stesmans, 2000)."], "this_stack": {"electron_barrier_ev": null, "hole_barrier_ev": null, "r2scan_gap_at_one_k_point_ev": 0.093}, "mean_of_all_stacks": {"electron_barrier_ev": null, "hole_barrier_ev": null, "percent_with_a_gap": 40.0}, "partly_crystallised": false, "strongest_bragg_peak_of_the_cations": 0.197, "mean_atom_of_the_channel_faces": {"bonds_to_insulator_anions": 2.125, "bonds_to_insulator_cations": 0.0, "bonds_along_the_face": 0.0, "share_with_under_four_bonds": 0.0}, "largest_force_left_ev_angstrom": 0.081, "quench_ps": 15.9, "structure_from_learned_potential": {"lattice_angstrom": [[10.88, 0.0, 0.0], [0.0, 10.88, 0.0], [0.0, 0.0, 32.644]], "sites_fractional": [["Si", 0.9836, 0.9807, 0.4215], ["Si", 0.2801, 0.2783, 0.4167], ["Si", 0.0399, 0.5198, 0.4208], ["Si", 0.2339, 0.7413, 0.4187], ["Si", 0.5207, 0.0014, 0.4133], ["Si", 0.7187, 0.2149, 0.4251], ["Si", 0.4838, 0.492, 0.4187], ["Si", 0.7807, 0.7675, 0.4156], ["Si", 0.1373, 0.3824, 0.3746], ["Si", 0.3802, 0.1258, 0.3765], ["Si", 0.1265, 0.8813, 0.3771], ["Si", 0.377, 0.6321, 0.3765], ["Si", 0.6277, 0.372, 0.3804], ["Si", 0.8752, 0.1282, 0.3807], ["Si", 0.6383, 0.8729, 0.3725], ["Si", 0.8866, 0.6183, 0.3779], ["Si", 0.0019, 0.2524, 0.3365], ["Si", 0.2515, 0.0036, 0.3346], ["Si", 0.0025, 0.751, 0.3346], ["Si", 0.256, 0.5068, 0.3325], ["Si", 0.5034, 0.2529, 0.3346], ["Si", 0.7585, 0.0059, 0.3334], ["Si", 0.5035, 0.7516, 0.3337], ["Si", 0.7522, 0.4979, 0.3365], ["Si", 0.125, 0.125, 0.2916], ["Si", 0.375, 0.375, 0.2916], ["Si", 0.125, 0.625, 0.2916], ["Si", 0.375, 0.875, 0.2916], ["Si", 0.625, 0.125, 0.2916], ["Si", 0.875, 0.375, 0.2916], ["Si", 0.625, 0.625, 0.2916], ["Si", 0.875, 0.875, 0.2916], ["Si", 0.0, 0.0, 0.25], ["Si", 0.25, 0.25, 0.25], ["Si", 0.0, 0.5, 0.25], ["Si", 0.25, 0.75, 0.25], ["Si", 0.5, 0.0, 0.25], ["Si", 0.75, 0.25, 0.25], ["Si", 0.5, 0.5, 0.25], ["Si", 0.75, 0.75, 0.25], ["Si", 0.125, 0.375, 0.2083], ["Si", 0.375, 0.125, 0.2083], ["Si", 0.125, 0.875, 0.2083], ["Si", 0.375, 0.625, 0.2083], ["Si", 0.625, 0.375, 0.2083], ["Si", 0.875, 0.125, 0.2083], ["Si", 0.625, 0.875, 0.2083], ["Si", 0.875, 0.625, 0.2083], ["Si", 0.0, 0.25, 0.1666], ["Si", 0.25, 0.0, 0.1666], ["Si", 0.0, 0.75, 0.1666], ["Si", 0.25, 0.5, 0.1666], ["Si", 0.5, 0.25, 0.1666], ["Si", 0.75, 0.0, 0.1666], ["Si", 0.5, 0.75, 0.1666], ["Si", 0.75, 0.5, 0.1666], ["Si", 0.125, 0.125, 0.125], ["Si", 0.375, 0.375, 0.125], ["Si", 0.125, 0.625, 0.125], ["Si", 0.375, 0.875, 0.125], ["Si", 0.625, 0.125, 0.125], ["Si", 0.875, 0.375, 0.125], ["Si", 0.625, 0.625, 0.125], ["Si", 0.875, 0.875, 0.125], ["Si", 0.006, 0.9941, 0.0839], ["Si", 0.2498, 0.2481, 0.0821], ["Si", 0.002, 0.4986, 0.083], ["Si", 0.2435, 0.754, 0.0822], ["Si", 0.4948, 0.0061, 0.0828], ["Si", 0.7461, 0.2548, 0.082], ["Si", 0.5043, 0.503, 0.0827], ["Si", 0.7465, 0.7492, 0.0843], ["Si", 0.1142, 0.3644, 0.0401], ["Si", 0.3692, 0.1233, 0.0382], ["Si", 0.13, 0.8832, 0.0361], ["Si", 0.3738, 0.6285, 0.0433], ["Si", 0.6271, 0.3846, 0.0367], ["Si", 0.8701, 0.1141, 0.0465], ["Si", 0.6116, 0.8673, 0.0441], ["Si", 0.8801, 0.6316, 0.0442], ["Si", 0.0031, 0.2045, 0.0004], ["Si", 0.2389, 0.997, 0.981], ["Si", 0.9681, 0.7806, 0.9997], ["Si", 0.2652, 0.482, 0.0061], ["Si", 0.4782, 0.2767, 0.9968], ["Si", 0.7529, 0.9771, 0.0072], ["Si", 0.4584, 0.7845, 1.0], ["Si", 0.7655, 0.5165, 0.9982], ["O", 0.8926, 0.9314, 0.5187], ["Zn", 0.5828, 0.7167, 0.49], ["O", 0.3839, 0.3819, 0.4348], ["O", 0.5176, 0.9672, 0.8979], ["Zn", 0.8685, 0.3701, 0.5977], ["Zn", 0.6615, 0.6793, 0.7544], ["O", 0.5973, 0.5771, 0.9113], ["O", 0.2921, 0.9181, 0.8497], ["O", 0.1743, 0.7747, 0.5584], ["O", 0.4879, 0.446, 0.8671], ["Zn", 0.1239, 0.9261, 0.594], ["O", 0.6988, 0.7584, 0.5392], ["O", 0.5189, 0.5573, 0.4627], ["Zn", 0.6725, 0.6566, 0.5846], ["Zn", 0.1623, 0.1085, 0.6606], ["O", 0.8063, 0.3752, 0.6539], ["O", 0.5249, 0.5947, 0.7765], ["O", 0.6143, 0.8035, 0.7098], ["O", 0.5317, 0.1475, 0.8544], ["Zn", 0.1322, 0.3729, 0.4925], ["O", 0.0349, 0.1576, 0.7562], ["B", 0.9967, 0.9931, 0.5093], ["O", 0.7988, 0.8032, 0.7825], ["O", 0.5411, 0.238, 0.952], ["Zn", 0.5708, 0.2986, 0.8859], ["B", 0.1001, 0.0524, 0.7522], ["O", 0.6776, 0.0396, 0.969], ["O", 0.8648, 0.2371, 0.7061], ["O", 0.1775, 0.2793, 0.6854], ["Zn", 0.528, 0.1569, 0.7916], ["Zn", 0.88, 0.4904, 0.7611], ["Zn", 0.4437, 0.3307, 0.6469], ["O", 0.1242, 0.3519, 0.9184], ["Zn", 0.6318, 0.101, 0.6088], ["Zn", 0.4528, 0.5684, 0.6218], ["O", 0.5025, 0.7204, 0.9561], ["Zn", 0.2289, 0.252, 0.9511], ["O", 0.2397, 0.4305, 0.8292], ["O", 0.6633, 0.0927, 0.757], ["Zn", 0.9027, 0.7406, 0.8271], ["O", 0.2066, 0.2323, 0.4566], ["Zn", 0.0281, 0.2958, 0.7146], ["O", 0.0141, 0.8581, 0.8538], ["Zn", 0.2323, 0.0217, 0.8957], ["Zn", 0.9275, 0.3514, 0.9197], ["Zn", 0.2697, 0.5949, 0.8509], ["Zn", 0.6758, 0.2137, 0.5174], ["O", 0.1451, 0.1357, 0.8563], ["B", 0.5952, 0.6438, 0.9465], ["O", 0.468, 0.8999, 0.4454], ["O", 0.8011, 0.606, 0.7251], ["Zn", 0.715, 0.5181, 0.6761], ["Zn", 0.3408, 0.0105, 0.7263], ["O", 0.737, 0.7175, 0.4603], ["B", 0.6163, 0.4029, 0.5579], ["O", 0.3143, 0.4461, 0.6203], ["O", 0.2202, 0.8905, 0.6462], ["O", 0.9881, 0.7912, 0.5933], ["O", 0.2143, 0.5715, 0.9717], ["O", 0.6371, 0.0637, 0.5471], ["O", 0.1661, 0.9256, 0.9416], ["O", 0.1265, 0.13, 0.9846], ["O", 0.4764, 0.1919, 0.6116], ["B", 0.3808, 0.1108, 0.605], ["O", 0.7998, 0.3426, 0.7875], ["O", 0.7269, 0.9423, 0.6179], ["O", 0.0514, 0.5663, 0.6653], ["Zn", 0.4811, 0.9751, 0.5377], ["O", 0.1159, 0.9769, 0.7861], ["Zn", 0.8144, 0.2587, 0.8418], ["Zn", 0.1485, 0.5255, 0.9223], ["Zn", 0.1426, 0.4152, 0.6435], ["O", 0.9844, 0.7216, 0.9536], ["O", 0.3807, 0.9043, 0.9829], ["Zn", 0.2614, 0.4037, 0.5667], ["Zn", 0.2734, 0.6943, 0.5179], ["O", 0.7089, 0.175, 0.66], ["O", 0.9964, 0.6743, 0.5296], ["O", 0.1413, 0.6517, 0.8846], ["B", 0.3797, 0.881, 0.4782], ["O", 0.3462, 0.9948, 0.498], ["Zn", 0.182, 0.5079, 0.7767], ["Zn", 0.0024, 0.032, 0.8337], ["O", 0.0531, 0.4783, 0.7336], ["O", 0.6135, 0.1057, 0.4333], ["O", 0.5048, 0.7372, 0.6216], ["Zn", 0.1408, 0.3166, 0.8583], ["Zn", 0.5884, 0.1334, 0.703], ["B", 0.5113, 0.8735, 0.7141], ["O", 0.0812, 0.0369, 0.5377], ["Zn", 0.8852, 0.7678, 0.7294], ["Zn", 0.3046, 0.2724, 0.7296], ["O", 0.2614, 0.1435, 0.6113], ["O", 0.9309, 0.847, 0.6791], ["O", 0.8539, 0.4678, 0.9607], ["Zn", 0.7198, 0.9607, 0.7956], ["O", 0.0265, 0.0659, 0.6232], ["Zn", 0.7382, 0.1869, 0.9454], ["Zn", 0.8555, 0.7424, 0.506], ["O", 0.5423, 0.3427, 0.5298], ["Zn", 0.2648, 0.0682, 0.8153], ["O", 0.3548, 0.3673, 0.984], ["O", 0.1357, 0.6339, 0.4317], ["B", 0.5067, 0.5616, 0.8816], ["Zn", 0.4966, 0.0455, 0.9503], ["Zn", 0.6562, 0.8037, 0.65], ["Zn", 0.8876, 0.9748, 0.639], ["B", 0.7909, 0.2639, 0.6728], ["Zn", 0.0938, 0.1884, 0.58], ["B", 0.0586, 0.5828, 0.7067], ["O", 0.86, 0.8835, 0.9908], ["Zn", 0.7523, 0.9244, 0.5563], ["O", 0.4154, 0.9932, 0.5929], ["O", 0.9519, 0.4004, 0.8608], ["O", 0.5698, 0.9441, 0.8294], ["Zn", 0.3916, 0.6999, 0.77], ["Zn", 0.8624, 0.6193, 0.9287], ["Zn", 0.3756, 0.8493, 0.6264], ["O", 0.4891, 0.9786, 0.6909], ["Zn", 0.4449, 0.8317, 0.8646], ["O", 0.3385, 0.4343, 0.7536], ["Zn", 0.4382, 0.442, 0.8059], ["O", 0.7616, 0.2543, 0.4697], ["Zn", 0.9335, 0.6947, 0.6393], ["O", 0.5365, 0.4856, 0.6666], ["O", 0.2391, 0.6776, 0.7967], ["O", 0.9114, 0.2239, 0.9609], ["Zn", 0.1617, 0.8194, 0.8197], ["O", 0.0322, 0.0162, 0.4682], ["O", 0.5758, 0.5103, 0.5756], ["O", 0.1609, 0.0159, 0.7161], ["O", 0.0104, 0.4497, 0.4626], ["O", 0.9585, 0.5639, 0.8099], ["O", 0.5833, 0.3288, 0.7998], ["O", 0.7281, 0.3451, 0.5647], ["O", 0.6622, 0.4007, 0.7352], ["O", 0.6951, 0.6332, 0.9724], ["O", 0.4403, 0.8033, 0.511], ["Zn", 0.4927, 0.4449, 0.7222], ["O", 0.8448, 0.0937, 0.8182], ["B", 0.9273, 0.5201, 0.848], ["O", 0.2805, 0.5152, 0.5197], ["O", 0.7598, 0.6545, 0.6366], ["O", 0.8839, 0.8707, 0.4289], ["B", 0.5446, 0.0244, 0.8614], ["Zn", 0.0838, 0.8001, 0.9096], ["O", 0.2757, 0.7991, 0.4637], ["B", 0.6769, 0.359, 0.7732], ["O", 0.4166, 0.848, 0.7413], ["O", 0.7475, 0.2784, 0.8953], ["Zn", 0.2162, 0.1115, 0.5009], ["Zn", 0.8363, 0.1634, 0.7598], ["O", 0.3173, 0.0963, 0.9454], ["O", 0.4356, 0.6568, 0.8676], ["Zn", 0.4331, 0.4496, 0.5015], ["B", 0.0503, 0.7408, 0.5591], ["O", 0.0379, 0.3506, 0.6005], ["O", 0.8661, 0.607, 0.8716], ["O", 0.4575, 0.2538, 0.7007], ["O", 0.1918, 0.2705, 0.5361], ["O", 0.0705, 0.6964, 0.7247], ["Zn", 0.1132, 0.8361, 0.6875], ["O", 0.3565, 0.1331, 0.7713]]}, "structure_after_r2scan": {"lattice_angstrom": [[10.88, 0.0, 0.0], [0.0, 10.88, 0.0], [0.0, 0.0, 32.644]], "sites_fractional": [["Si", 0.9797, 0.9767, 0.4198], ["Si", 0.2767, 0.2758, 0.4151], ["Si", 0.0359, 0.5176, 0.4188], ["Si", 0.2298, 0.7373, 0.4165], ["Si", 0.5189, 0.9998, 0.4122], ["Si", 0.7164, 0.2133, 0.4235], ["Si", 0.4807, 0.489, 0.4169], ["Si", 0.7763, 0.7657, 0.4138], ["Si", 0.1349, 0.3806, 0.3736], ["Si", 0.3777, 0.1234, 0.3762], ["Si", 0.1245, 0.8797, 0.3761], ["Si", 0.3754, 0.6305, 0.3757], ["Si", 0.6261, 0.3703, 0.3798], ["Si", 0.8738, 0.1273, 0.3805], ["Si", 0.6356, 0.872, 0.3715], ["Si", 0.8832, 0.6167, 0.377], ["Si", 0.0004, 0.2508, 0.3357], ["Si", 0.2503, 0.0022, 0.334], ["Si", 0.0005, 0.7493, 0.3341], ["Si", 0.2545, 0.5052, 0.332], ["Si", 0.5015, 0.2513, 0.3343], ["Si", 0.7576, 0.0049, 0.3331], ["Si", 0.5018, 0.7504, 0.333], ["Si", 0.7503, 0.4965, 0.3356], ["Si", 0.125, 0.125, 0.2916], ["Si", 0.375, 0.375, 0.2916], ["Si", 0.125, 0.625, 0.2916], ["Si", 0.375, 0.875, 0.2916], ["Si", 0.625, 0.125, 0.2916], ["Si", 0.875, 0.375, 0.2916], ["Si", 0.625, 0.625, 0.2916], ["Si", 0.875, 0.875, 0.2916], ["Si", 0.0, 0.0, 0.25], ["Si", 0.25, 0.25, 0.25], ["Si", 0.0, 0.5, 0.25], ["Si", 0.25, 0.75, 0.25], ["Si", 0.5, 0.0, 0.25], ["Si", 0.75, 0.25, 0.25], ["Si", 0.5, 0.5, 0.25], ["Si", 0.75, 0.75, 0.25], ["Si", 0.125, 0.375, 0.2083], ["Si", 0.375, 0.125, 0.2083], ["Si", 0.125, 0.875, 0.2083], ["Si", 0.375, 0.625, 0.2083], ["Si", 0.625, 0.375, 0.2083], ["Si", 0.875, 0.125, 0.2083], ["Si", 0.625, 0.875, 0.2083], ["Si", 0.875, 0.625, 0.2083], ["Si", 0.0, 0.25, 0.1666], ["Si", 0.25, 0.0, 0.1666], ["Si", 0.0, 0.75, 0.1666], ["Si", 0.25, 0.5, 0.1666], ["Si", 0.5, 0.25, 0.1666], ["Si", 0.75, 0.0, 0.1666], ["Si", 0.5, 0.75, 0.1666], ["Si", 0.75, 0.5, 0.1666], ["Si", 0.125, 0.125, 0.125], ["Si", 0.375, 0.375, 0.125], ["Si", 0.125, 0.625, 0.125], ["Si", 0.375, 0.875, 0.125], ["Si", 0.625, 0.125, 0.125], ["Si", 0.875, 0.375, 0.125], ["Si", 0.625, 0.625, 0.125], ["Si", 0.875, 0.875, 0.125], ["Si", 0.0048, 0.9936, 0.0834], ["Si", 0.2482, 0.2491, 0.0814], ["Si", 0.001, 0.4989, 0.0828], ["Si", 0.2426, 0.7542, 0.082], ["Si", 0.4937, 0.0059, 0.0824], ["Si", 0.746, 0.2539, 0.0821], ["Si", 0.5043, 0.5036, 0.0826], ["Si", 0.7454, 0.749, 0.0843], ["Si", 0.1111, 0.3652, 0.0389], ["Si", 0.3662, 0.1217, 0.0367], ["Si", 0.1256, 0.8792, 0.035], ["Si", 0.3721, 0.6271, 0.0433], ["Si", 0.6255, 0.382, 0.0364], ["Si", 0.8657, 0.1115, 0.0462], ["Si", 0.6092, 0.8652, 0.0437], ["Si", 0.8761, 0.6291, 0.0436], ["Si", 0.9986, 0.2034, 0.0005], ["Si", 0.2362, 0.9986, 0.9825], ["Si", 0.9629, 0.7771, 0.9996], ["Si", 0.264, 0.4823, 0.0051], ["Si", 0.4754, 0.2755, 0.9971], ["Si", 0.7503, 0.9731, 0.0061], ["Si", 0.4562, 0.7818, 0.9995], ["Si", 0.762, 0.5131, 0.998], ["O", 0.8887, 0.9197, 0.5174], ["Zn", 0.5753, 0.7119, 0.488], ["O", 0.3805, 0.3792, 0.4335], ["O", 0.5119, 0.9593, 0.8984], ["Zn", 0.8555, 0.3571, 0.5968], ["Zn", 0.6613, 0.6847, 0.7555], ["O", 0.5824, 0.562, 0.9126], ["O", 0.2854, 0.9115, 0.8507], ["O", 0.1586, 0.7665, 0.5539], ["O", 0.4708, 0.4327, 0.8685], ["Zn", 0.1212, 0.9112, 0.5919], ["O", 0.6903, 0.7477, 0.5381], ["O", 0.5155, 0.5527, 0.4613], ["Zn", 0.6591, 0.6476, 0.5836], ["Zn", 0.157, 0.0998, 0.6592], ["O", 0.7892, 0.3687, 0.6525], ["O", 0.5154, 0.6035, 0.7716], ["O", 0.6079, 0.7922, 0.7082], ["O", 0.5281, 0.1394, 0.855], ["Zn", 0.1203, 0.3654, 0.4902], ["O", 0.0237, 0.1436, 0.7523], ["B", 0.9913, 0.9843, 0.508], ["O", 0.7959, 0.7987, 0.7814], ["O", 0.5374, 0.2355, 0.9519], ["Zn", 0.5586, 0.2886, 0.8906], ["B", 0.0957, 0.0419, 0.7498], ["O", 0.6737, 0.0341, 0.9676], ["O", 0.851, 0.2372, 0.706], ["O", 0.1685, 0.2728, 0.6846], ["Zn", 0.5214, 0.1456, 0.7926], ["Zn", 0.8698, 0.4818, 0.7614], ["Zn", 0.4302, 0.3163, 0.6491], ["O", 0.1183, 0.3489, 0.9179], ["Zn", 0.6278, 0.0962, 0.6062], ["Zn", 0.442, 0.5576, 0.6214], ["O", 0.4973, 0.7177, 0.9548], ["Zn", 0.2251, 0.2531, 0.9524], ["O", 0.2285, 0.4246, 0.8279], ["O", 0.6528, 0.0834, 0.7552], ["Zn", 0.8952, 0.7362, 0.8279], ["O", 0.2013, 0.23, 0.4549], ["Zn", 0.0188, 0.2856, 0.7129], ["O", 0.0052, 0.8551, 0.8534], ["Zn", 0.2242, 0.0244, 0.8962], ["Zn", 0.9178, 0.3475, 0.9192], ["Zn", 0.2585, 0.5892, 0.8511], ["Zn", 0.6676, 0.2052, 0.5145], ["O", 0.1372, 0.1306, 0.8545], ["B", 0.5863, 0.6354, 0.9466], ["O", 0.4664, 0.8975, 0.4443], ["O", 0.7932, 0.5975, 0.7251], ["Zn", 0.7005, 0.5084, 0.6766], ["Zn", 0.3474, 0.0289, 0.7209], ["O", 0.73, 0.7156, 0.4584], ["B", 0.605, 0.3897, 0.5573], ["O", 0.305, 0.4352, 0.619], ["O", 0.2166, 0.8787, 0.6438], ["O", 0.9808, 0.7767, 0.5934], ["O", 0.2204, 0.5716, 0.9691], ["O", 0.6308, 0.0559, 0.5452], ["O", 0.164, 0.9251, 0.9412], ["O", 0.1214, 0.1293, 0.9837], ["O", 0.4723, 0.1879, 0.6094], ["B", 0.3739, 0.1095, 0.6035], ["O", 0.7804, 0.3386, 0.7864], ["O", 0.7221, 0.9341, 0.6156], ["O", 0.0405, 0.5519, 0.6642], ["Zn", 0.472, 0.9709, 0.5361], ["O", 0.1098, 0.9691, 0.7845], ["Zn", 0.7986, 0.254, 0.8411], ["Zn", 0.1366, 0.5231, 0.9235], ["Zn", 0.1339, 0.4031, 0.6414], ["O", 0.982, 0.7165, 0.9532], ["O", 0.38, 0.9018, 0.9815], ["Zn", 0.2581, 0.3964, 0.5643], ["Zn", 0.2675, 0.6897, 0.5152], ["O", 0.6984, 0.1673, 0.6593], ["O", 0.9792, 0.6552, 0.5306], ["O", 0.1283, 0.6464, 0.8837], ["B", 0.3748, 0.8778, 0.4762], ["O", 0.3398, 0.9921, 0.4957], ["Zn", 0.1712, 0.5105, 0.7759], ["Zn", 0.9951, 0.0277, 0.8323], ["O", 0.0437, 0.4684, 0.7332], ["O", 0.6109, 0.1042, 0.4324], ["O", 0.4988, 0.726, 0.62], ["Zn", 0.1289, 0.3109, 0.8588], ["Zn", 0.5814, 0.1158, 0.7008], ["B", 0.5061, 0.8646, 0.7112], ["O", 0.075, 0.03, 0.5364], ["Zn", 0.8845, 0.7563, 0.7284], ["Zn", 0.2999, 0.2761, 0.7288], ["O", 0.2563, 0.1463, 0.611], ["O", 0.9286, 0.8347, 0.6779], ["O", 0.8501, 0.4658, 0.9598], ["Zn", 0.7139, 0.9554, 0.796], ["O", 0.0244, 0.0514, 0.6214], ["Zn", 0.7344, 0.1844, 0.9466], ["Zn", 0.8464, 0.7287, 0.5041], ["O", 0.5331, 0.3342, 0.5276], ["Zn", 0.2588, 0.0577, 0.8145], ["O", 0.3536, 0.3668, 0.983], ["O", 0.1314, 0.6313, 0.4304], ["B", 0.4921, 0.5484, 0.883], ["Zn", 0.4913, 0.0387, 0.9515], ["Zn", 0.6512, 0.7957, 0.6486], ["Zn", 0.8861, 0.9562, 0.6353], ["B", 0.7773, 0.2589, 0.6724], ["Zn", 0.0868, 0.1784, 0.5783], ["B", 0.0515, 0.5702, 0.7054], ["O", 0.8566, 0.8804, 0.9884], ["Zn", 0.7445, 0.9148, 0.5534], ["O", 0.4015, 0.9911, 0.5904], ["O", 0.9433, 0.3949, 0.8598], ["O", 0.5678, 0.9362, 0.8299], ["Zn", 0.3855, 0.7166, 0.7726], ["Zn", 0.8591, 0.6175, 0.9281], ["Zn", 0.3823, 0.8533, 0.6288], ["O", 0.4854, 0.9552, 0.6819], ["Zn", 0.4323, 0.8223, 0.8712], ["O", 0.3285, 0.4332, 0.7529], ["Zn", 0.4091, 0.4125, 0.8088], ["O", 0.7584, 0.2524, 0.4687], ["Zn", 0.9233, 0.6793, 0.6387], ["O", 0.5156, 0.4723, 0.6683], ["O", 0.2334, 0.6756, 0.797], ["O", 0.9074, 0.2207, 0.9603], ["Zn", 0.1531, 0.8147, 0.8213], ["O", 0.0273, 0.0105, 0.4671], ["O", 0.5675, 0.4963, 0.5762], ["O", 0.1616, 0.0081, 0.7145], ["O", 0.0028, 0.4482, 0.4606], ["O", 0.9515, 0.5583, 0.8091], ["O", 0.564, 0.3229, 0.7983], ["O", 0.7155, 0.3286, 0.5643], ["O", 0.64, 0.3932, 0.7335], ["O", 0.6876, 0.6263, 0.9716], ["O", 0.4335, 0.8002, 0.5096], ["Zn", 0.4829, 0.4847, 0.7262], ["O", 0.8369, 0.091, 0.8165], ["B", 0.9189, 0.5146, 0.8474], ["O", 0.2777, 0.5112, 0.5185], ["O", 0.7486, 0.642, 0.6361], ["O", 0.8794, 0.8679, 0.4275], ["B", 0.5407, 0.0155, 0.8618], ["Zn", 0.0852, 0.7974, 0.9111], ["O", 0.2721, 0.7959, 0.4614], ["B", 0.6574, 0.354, 0.7717], ["O", 0.4168, 0.8597, 0.7412], ["O", 0.7396, 0.273, 0.8952], ["Zn", 0.2072, 0.1061, 0.4982], ["Zn", 0.8262, 0.1565, 0.7586], ["O", 0.3132, 0.0972, 0.944], ["O", 0.425, 0.6464, 0.8681], ["Zn", 0.4257, 0.441, 0.4981], ["B", 0.037, 0.7269, 0.5578], ["O", 0.0231, 0.3342, 0.6009], ["O", 0.8556, 0.6012, 0.8705], ["O", 0.4219, 0.1964, 0.6956], ["O", 0.1815, 0.2665, 0.5345], ["O", 0.0697, 0.6843, 0.7226], ["Zn", 0.1117, 0.8271, 0.6859], ["O", 0.3496, 0.1334, 0.7727]]}, "definitions": "The barrier for holes is the channel's valence edge less the insulator's, and that for electrons is the insulator's conduction edge less the channel's. By our own rule, the glass's valence edge passes over one filled level for every 20 anions, which in oxides usually puts it 0.2 to 0.7 eV under the highest, and with nitrogen can put it further. Its conduction edge passes over up to as many empty levels that are spread over fewer than ten atoms.", "notes_on_the_results": {"why_null": "Most of this design's stacks have no gap, so charge can cross their interfaces and pin the line-up. The mean barriers are left null, as are those of each stack with no gap."}, "run_times": ["r²SCAN and HSE06 on the channel's crystal in our DFT code (8 atoms): 26 s on 16 vCPUs (Intel Xeon).", "melt, quench and vibrations of the glass with PET-MAD, 6 runs (147 atoms): 1,580 to 2,356 s each on 4 vCPUs (Intel Xeon).", "r²SCAN relaxation of the glass in our DFT code, 6 runs (147 atoms): 173 to 1,139 s each on 16 vCPUs (AMD EPYC, Intel Xeon).", "levels of the glass in our DFT code, once with HSE06 and twice with dielectric-dependent PBE0, 6 runs (147 atoms): 688 to 1,293 s each on 16 vCPUs (AMD EPYC, Intel Xeon).", "melt and quench of the insulator on the channel with PET-MAD, 10 runs (251 atoms): 679 to 1,970 s each on 16 vCPUs (AMD EPYC, Intel Xeon).", "r²SCAN relaxation of the stack in our DFT code, 10 runs (251 atoms): 156 to 364 s each on 16 vCPUs (AMD EPYC, Intel Xeon)."]}